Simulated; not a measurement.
{"formula": "Rb2NiF6", "space_group": "Fm-3m", "property": "orbital make-up of the electronic states", "method": {"name": "r²SCAN+U (U = 2.4 eV on Ni), with Löwdin's projections of the states", "program": "our DFT code", "known_error": "In our tests on eleven compounds of Cr to Ni, VASP's U, which acts on other orbitals than our DFT code's, gave the d states 1 to 9 points more of the valence edge, in one made the lowest empty state another band's, and moved the d states' centre up by up to 0.4 eV and the anion's p down by up to 0.6 in the five where those were compared, while another choice of orbitals often changes a share by 10 to 60% of itself."}, "notes": ["Our DFT code projects the states on free atoms' orbitals, made orthogonal by Löwdin's method, and our own script averages over energy, so counts and shares are approximate.", "A shell's centre is the mean energy of the middle 80% of its filled states, over all its element's atoms, and its marks are the means around their 10% and 90% points. Its count includes its share of the bonds, so a formally empty shell has one too.", "What a shell has below the lowest energy that is counted, as in the 2s bands of N, O and F, is left out, so its count can be short.", "Energies are from the valence-band top, and states are counted down to −12 eV, or −17 for Rb 4p. A shell may have gaps between its marks, so its centre is a mean and needn't be a level. Weight in a distant band can pull a mark far out, and the centre too.", "The U lowers the filled states of the shell that it acts on and raises the empty ones, so these figures depend on its size.", "The shares of the highest filled and the lowest empty state are means over any states that are degenerate with them. Those within 0.3 eV can differ, since a flatter band nearby can outweigh that state.", "The rest of the states lies in shells that aren't named, such as most elements' outer s, or in no orbital, as between the atoms. Most metals' empty p shells aren't projected on, so their neighbours' counts and shares take in part of that weight.", "These states are calculated without spin–orbit coupling, which would split Rb 4p.", "The remaining notes are on the crystal's structure and ground state.", "In a compound of low-spin Fe, Co or Ni without moments, the gap in r²SCAN+U can be too wide as well as too narrow."], "structure": {"cell": {"a": 8.408}, "sites": [["Rb", "8c", 0.25, 0.25, 0.25], ["Ni", "4a", 0, 0, 0], ["F", "24e", 0.2117, 0, 0]], "relaxed_in": "r²SCAN+U (U = 2.4 eV on Ni)", "starting_structure": "a measured one from the Crystallography Open Database"}, "values": {"filled_shells": {"Rb 4p": {"electrons_per_atom": 6.0, "centre_eV": -6.13, "lower_mark_eV": -6.3, "upper_mark_eV": -5.7}, "Ni 3d": {"electrons_per_atom": 7.7, "centre_eV": -3.1, "lower_mark_eV": -4.0, "upper_mark_eV": -0.2}, "F 2p": {"electrons_per_atom": 5.6, "centre_eV": -1.21, "lower_mark_eV": -3.7, "upper_mark_eV": -0.1}}, "shares_within_0.3_eV_of_the_valence_band_top_percent": {"F 2p": 83, "Ni 3d": 16, "the rest": 1}, "shares_within_0.3_eV_of_the_conduction_band_bottom_percent": {"Ni 3d": 53, "F 2p": 45, "the rest": 2}, "shares_of_the_highest_filled_state_percent": {"F 2p": 100}, "shares_of_the_lowest_empty_state_percent": {"Ni 3d": 54, "F 2p": 43, "the rest": 3}}, "ground_state": {"method": "r²SCAN+U", "program": "our DFT code", "energy_above_hull_meV_per_atom": 0, "magnetic_order": "none"}, "notes_on_the_results": {"notes": ["The highest energy at which Rb 4p holds most of the states is −5.87 eV, and the next band begins 1.75 eV above that."]}, "run_times": {"this_property": ["Our DFT code, r²SCAN+U single point with density of states (9 atoms, 5×5×5 k-mesh, 12×12×12 k-mesh for the density of states): 6 s on 16 vCPUs (AMD EPYC)."]}}